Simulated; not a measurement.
{"formula": "CrNiSi", "space_group": "Pnma", "property": "dilute substitutional solute", "of": {"solute": "Sb"}, "method": {"name": "r²SCAN supercell, relaxed in a fixed cell and corrected for its strain", "program": "dft", "known_error": "In pure non-magnetic metals, plain r²SCAN missed 22 measured heats of solution by 0.13 eV on average and up to 0.5, 32 changes of volume by 0.6 Å³ and up to 3.8, with transition metals' the worst, and 18 bindings with a vacancy by 0.07 eV and up to 0.2, and all three heats at saturation were 0.3 to 0.7 eV too high; no compound was checked; no magnet was checked in this functional."}, "notes": ["One atom of Sb took the place of one of Si or Cr or Ni in an antiferromagnetic supercell of 72 atoms that repeats every 9.7 Å, and the atoms were relaxed in the fixed cell. Each of six unlike sites was calculated.", "The remaining notes are on the crystal's structure and ground state.", "r²SCAN can give a metal moments that are too large, or that the real one lacks, and can choose the wrong order.", "r²SCAN's large moments on Cr made several metals' volumes over 5% too large in our tests."], "caution": "The crystal's structure or ground state is in some doubt; see the notes after the results.", "values": {"replaces": "Si", "heat_of_solution_from_its_element_eV": 0.69, "chemical_potential_of_the_replaced_atom_for_that_heat_from_its_element_eV": -0.9, "heat_of_solution_at_saturation_eV": 0.99, "change_of_volume_Å3_per_solute_atom": 12.2}, "structure": {"cell": {"a": 5.879, "b": 3.684, "c": 6.808}, "sites": [["Cr", "4c", 0.0178, 0.25, 0.1774], ["Ni", "4c", 0.1541, 0.25, 0.5624], ["Si", "4c", 0.2741, 0.25, 0.8769]], "relaxed_in": "r²SCAN", "starting_structure": "a calculated one from the Materials Project"}, "ground_state": {"method": "r²SCAN", "program": "dft", "energy_above_hull_meV_per_atom": 0, "magnetic_order": "antiferromagnetic"}, "notes_on_the_results": {"notes": ["Its heat of solution on Si is 0.69 eV, counted from rhombohedral Sb (space group R-3m). That is for the growth of the host that favours the solute most, with a chemical potential, counted from the element at 0 K, of −0.90 eV for Si, in equilibrium with elemental Cr and solid Cr₆Ni₁₆Si₇ from the Materials Project. The heat would be 0.89 eV on Si, 2.57 eV on Cr, 2.79 eV on Cr, 3.18 eV on Ni and 3.53 eV on Ni, in the growth that favours each. So those differences needn't be site preferences. The Sb prefers the site of Si to that of Cr by 2.21 eV where the host is grown poorest in Si, the site of Si to that of Cr by 1.22 eV where it is poorest in Cr, and the site of Si to that of Cr by 1.48 eV where it is poorest in Ni. At saturation the heat on Si is 0.99 eV, with chemical potentials, counted from the elements at 0 K, of −0.29 eV for Sb and −0.90 eV for Si, in equilibrium with elemental Cr, solid CrSb from the Materials Project and solid Cr₆Ni₁₆Si₇ from the Materials Project. The higher the heat at saturation, the less dissolves.", "With the Sb on Si, relaxing moves the nearest atoms: 4 Ni by 0.15 Å outwards; 5 Cr by 0.12 Å outwards on average. The Sb ends 0.05 Å off the site, and as nearest neighbours has 4 Ni at 2.41 to 2.45 Å and 5 Cr at 2.67 to 2.70 Å. By the cell's stress and the host's bulk modulus, each atom of Sb would swell the crystal by 12.2 Å³, or 99% of a mean atom's volume. For the fixed cell's strain, 0.05 eV has been taken off its energy there. For a large misfit, larger cells changed the heats by up to 0.2 eV in our three tests, and may change them by more. The Sb itself has next to no moment. The cell has a net moment of 0.15 μB.", "On Si the Sb would change the volume by +12.5 Å³, and has 4 Ni at 2.40 to 2.44 Å and 5 Cr at 2.64 to 2.74 Å. On Cr it would change the volume by +11.6 Å³, and has 6 Ni at 2.60 to 2.77 Å, 5 Si at 2.68 to 2.76 Å and 2 Cr at 3.03 Å. On Cr it would change the volume by +12.0 Å³, and has 5 Si at 2.66 to 2.72 Å, 6 Ni at 2.70 to 2.77 Å and 3 Cr at 3.07 to 3.14 Å. On Ni it would change the volume by +17.0 Å³, and has 4 Si at 2.55 to 2.59 Å, 2 Ni at 2.73 Å and 6 Cr at 2.74 to 2.83 Å.", "No site between the atoms was calculated. Each cell was relaxed again after the Sb had been pushed 0.3 Å off its place, so that no symmetry could hold it. That gained no more than 0.02 eV. A lower form may still have been missed. Zero-point motion and the entropy of vibrations are left out.", "The remaining notes are on the crystal's structure and ground state.", "In its magnetic order, a distortion shifts atoms by up to 0.02 Å, which is averaged out in the structure that is given."]}, "run_times": {"this_property": ["Choice of a supercell: 2 s on 16 vCPUs (AMD EPYC).", "r²SCAN single point, 9 runs (spin-polarised): from 5.5 min (24 atoms, 525 k-points) to 22 min (72 atoms, 175 k-points) on 16 vCPUs (Intel Xeon), summing to 2.1 h.", "r²SCAN relaxation in a fixed cell, 18 runs (72 atoms, 3×3×3 k-mesh, spin-polarised): from 3.8 min to 11 min (both of those: 5 steps) on 16 vCPUs (Intel Xeon), summing to 2.0 h.", "Together these used 65 vCPU-hours.", "Its runs, timed or not, include those on the perfect crystal, but not any shared ones behind its elements' energies and its competing phases."]}}